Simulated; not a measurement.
{"formula": "PdPtSn", "space_group": "P6_3/mmc", "property": "electric field gradients and quadrupole couplings", "method": {"name": "r²SCAN", "program": "our DFT code", "known_error": "These runs use's own PAW data, which differ from the ground state's."}, "notes": ["The gradients are for atoms at rest. Vzz is the tensor's principal value of largest size. A coupling is the size of eQVzz/h, for the isotope's tabulated quadrupole moment Q (Stone, IAEA, INDC(NDS)-0833, 2021).", "Spin–orbit coupling is left out, which can move the gradients at and beside Pt and Sn. In our tests it moved some heavy elements' by next to nothing, and Bi's in Bi₂Se₃ by over half.", "We haven't compared a gradient at Pt with measurement, so the known error doesn't cover it."], "caution": "Some of these results are doubtful; see the notes after them.", "structure": {"cell": {"a": 4.544, "c": 5.719}, "sites": [["Pd", "2a", 0, 0, 0], ["Pt", "2c", "1/3", "2/3", 0.25], ["Sn", "2d", "1/3", "2/3", 0.75]], "relaxed_in": "r²SCAN", "starting_structure": "a calculated one from the Open Quantum Materials Database"}, "values": {"sites": {"Pd": {"Vzz_1e21_V_per_m2": -3.39, "asymmetry": 0.0, "isotope": "105Pd", "quadrupole_coupling_size_MHz": 54.1, "highest_NQR_line_MHz": 16.2}, "Pt": {"Vzz_1e21_V_per_m2": 8.06, "asymmetry": 0.0, "Vzz_axis": "along c (towards a neighbouring Sn)"}, "Sn": {"Vzz_1e21_V_per_m2": 16.0, "asymmetry": 0.0}}}, "ground_state": {"method": "r²SCAN", "program": "our DFT code", "energy_above_hull_meV_per_atom": 43, "magnetic_order": "none"}, "notes_on_the_results": {"notes": ["By Löwdin's projections in our DFT code, Pt's d orbitals hold 9.13 electrons, and dxy + dx²−y² − (dxz + dyz)/2 − dz² is −0.07, with z along the axis of Vzz. These counts move charge from anions to cations, so they compare only between sites with like neighbours, and to about 0.03 electron. A positive imbalance makes Vzz more positive, but uneven p orbitals, which aren't counted, often outweigh it.", "The gradient at Pd and Pt is what is left of large parts that cancel. In our repeats of gradients over 0.3 × 10²¹ V/m² that passed our other checks, our DFT code's and VASP's sizes differed by over a quarter at 3 of 36 sites of Pd.", "At Pd and Sn, a coarser mesh of k-points may change the gradient by up to a quarter, or by 0.04 × 10²¹ V/m² where it is small.", "The remaining notes are on the crystal's structure and ground state.", "The crystal's relaxation began in space group Pnma with 12 atoms in the primitive cell, and ended within 0.03 Å of the higher symmetry of space group P6_3/mmc."]}, "run_times": {"this_property": ["Our DFT code, r²SCAN single point with electric field gradients (6 atoms, 4,536 k-points): 83 s on 4 vCPUs (Intel Xeon).", "Our DFT code, r²SCAN single point with electric field gradients on a coarser k-mesh as a check (6 atoms, 2,156 k-points): 44 s on 4 vCPUs (Intel Xeon).", "Our DFT code, r²SCAN single point (6 atoms, 1,089 k-points): 21 s on 4 vCPUs (Intel Xeon).", "Together these used 9.9 vCPU-minutes."]}}